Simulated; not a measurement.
{"property": "binding of a point defect to a dislocation", "host": "AlSb", "host_structure": "zinc-blende", "dislocation": "90° Shockley partial", "burgers_vector": "1/6⟨112⟩, 2.52 Å long", "line": "⟨110⟩", "glide_plane": "{111}", "core": "Al core", "form": "glide set, with the double-period reconstruction", "defect": "Au in place of Al", "series": ["Substitutes for Al, and its vacancy, at the 90° Shockley partial (Al core; double period) in AlSb, by defect", "Au in place of Al at the dislocations of AlSb, by dislocation"], "definition": "The defect's energy in the perfect crystal less that at its best place found at the core, each over the same cell without it, so that a positive value means attraction. The defect is defined by the atoms added and removed, and may take any shape. The main value has the Fermi level at the middle of each method's own gap, and on each side the charge that HSE06 makes stable there, among those found. The cores' own bands keep their filling.", "cell": "A periodic cell of 576 atoms, 17.5 Å long along the line, has two straight dislocations of opposite sign, joined by a ribbon of intrinsic stacking fault. Each lies 21 Å from the nearest other, and the cell was strained to cancel its mean stress, except along the line. The two cores are chemically unlike, and can carry opposite charges, which shifts each one's electrostatic potential. One dislocation takes the defect.", "method": "Plane-wave PAW DFT in our DFT code, at 0 K, with no vibrations or spin–orbit coupling. Every run has a cutoff of 330 eV (the middle of its fade, and below the program's default for many elements), with our DFT code's larger frozen core for Sb, and Gaussian smearing of 0.01 eV. r²SCAN relaxed the structures, at its own lattice. The values in HSE06 and a dielectric-dependent r²SCAN hybrid (9.7% exact exchange, which is 1/ε∞ in r²SCAN) are single points on those. Each supercell's energy follows our DFT code's search for lower electronic states, magnetic ones included. The reference is a perfect supercell of 576 atoms with the same length along the line. Forces are under 0.02 eV/Å, at the k-point (¼, ¼, ¼). Charged cells have Kumagai and Oba's correction, with r²SCAN's static permittivity (a mean of 11.6), and the two cells are aligned by the potential at the atoms farthest from the cores. A charge counts only where our own test finds its carriers bound to the defect, and not spread through the cell or along a core. A carrier that only a hybrid's own relaxation would trap is missed.", "search": "At the core the learned potential PET-MAD made 64 relaxations, from unlike sites and from random leaps. At each charge of the main search another learned potential relaxed 44 starts. DFT relaxed 32 structures: the lowest of those and some sites picked for their strain or bonding, and at other charges its own lowest and some with a bond opened, and some for their likeness to the crystal's best. The perfect crystal was searched likewise, with 8 in DFT.", "known_errors": "This kind of calculation missed its small check against measurements. In Si, r²SCAN binds neutral O 44% and neutral B 90% more strongly than measured, and neutral Au 53% more weakly, though measurements average over sites. A weaker check of sites, mostly against images of nitride alloys, passed with 9 of 10: in eight cases in GaN, AlN and diamond (four from one experiment) r²SCAN puts the solute on the observed side of the core, as its size alone would, and in GaN it picks the dislocation that gathers more Al, but not the one that gathers more Mg. Binding energies in other hosts, and the charge levels, are unchecked. In 15 repeats, a cell with 1.8 times the atoms changed r²SCAN's binding by 0.025 eV (3%) on average, and by up to 0.08 eV (20%) for a charged dopant in GaAs. In 5, a longer line changed it by 0.016 eV (1%) on average. In 29 random cases, two searches from different seeds, one twice as wide and neither with exchanges of atoms, gave main values within 0.05 eV in 25. For a vacancy and an interstitial in SiC they differed by 0.6 and 0.7 eV (19 and 66%). In 6 cases the energy at some charge differed by over 0.1 eV, so the other charges and the levels are less sure. On 67 bindings in 14 semiconductors, r²SCAN in VASP differed by 0.024 eV (2%) on average, and at most by 0.18 eV (43%), for Cu in InP. That leaves out five in which VASP ended in another spin state, and those in which it gave no value. In 58 tests of r²SCAN, PBEsol and RPBE on small cells, these settings gave forces within 0.5% of those at 600 eV with the default cores.", "charge": {"at_the_core": 0, "in_the_perfect_crystal": -2}, "binding_energy_eV": {"r²SCAN": 1.06, "HSE06": 1.07, "dielectric-dependent r²SCAN hybrid": 1.09}, "by_charge": {"+3": {"r²SCAN at the core": "1 Al + 3 Sb at 2.53–2.84 Å, 1.0 μB, but not stable while the clean core is neutral, so the core itself may hold these carriers", "r²SCAN in the perfect crystal": "not calculated"}, "+2": {"r²SCAN at the core": "1 Al + 3 Sb at 2.53–2.94 Å, 0.0 μB", "r²SCAN in the perfect crystal": "4 Sb at 2.68–2.69 Å, 0.0 μB, and metastable, as freeing carriers to a band gains 0.09 eV"}, "+1": {"r²SCAN at the core": "not calculated", "r²SCAN in the perfect crystal": "4 Sb at 2.68–2.70 Å, 3.0 μB"}, "0": {"r²SCAN at the core": "1 Al + 3 Sb at 2.51–2.76 Å, 0.0 μB", "r²SCAN in the perfect crystal": "4 Sb at 2.68–2.69 Å, 0.0 μB", "binding_eV": {"r²SCAN": 1.6, "HSE06": 1.72}}, "−1": {"r²SCAN at the core": "4 Sb at 2.70–2.72 Å, 1.0 μB, and metastable, as freeing carriers to a band gains 0.25 eV", "r²SCAN in the perfect crystal": "4 Sb at 2.68–2.69 Å, 1.0 μB"}, "−2": {"r²SCAN at the core": "4 Sb at 2.69–2.70 Å, 0.0 μB", "r²SCAN in the perfect crystal": "4 Sb at 2.67 Å, 0.0 μB"}}, "charge_levels": {"about": "Transitions between the charges that count, in eV above the perfect crystal's valence edge, so with no shallow, hydrogen-like ones. HSE06 has only the charges that r²SCAN makes stable, or nearly so, in or near its gap, at the core or in the crystal. The core's are given only within the window in which the clean core stays neutral, as judged by the clean array's bands and by opening a bond to trap two carriers.", "r²SCAN": {"crystal's_gap": 1.52, "in_the_perfect_crystal": {"+1/0": 0.03, "0/−1": 0.32, "−1/−2": 0.65}, "window": [0.31, 0.85], "at_the_core": "none found", "binding_eV_with_the_Fermi_level_at_the_window's_ends": [1.6, 0.88]}, "HSE06": {"crystal's_gap": 1.79, "in_the_perfect_crystal": {"+1/0": 0.07, "0/−1": 0.4, "−1/−2": 0.74}, "window": [0.37, 1.15], "at_the_core": {"+2/0": 0.48}, "binding_eV_with_the_Fermi_level_at_the_window's_ends": [1.95, 0.57]}}, "by_place": {"about": "r²SCAN's binding at each unlike place that it relaxed, with the charge 0 there and in the perfect crystal. It leaves out 1 where the defect didn't hold that charge or the other dislocation changed, which may be lower.", "columns": ["x from the core's middle (Å)", "y", "the clean site's volume (% over the crystal's)", "nearest atoms", "binding (eV)"], "rows": [[3.1, 0.3, 1.4, "1 Al + 3 Sb at 2.51–2.76 Å", 1.6], [-3.1, 0.4, 0.2, "1 Al + 3 Sb at 2.51–2.76 Å", 1.59], [-0.8, 0.2, -2.8, "1 Al + 3 Sb at 2.53–2.76 Å", 1.42], [0.7, 0.2, -2.1, "1 Al + 3 Sb at 2.53–2.78 Å", 1.41], [-0.6, 0.3, -2.8, "1 Al + 3 Sb at 2.52–2.82 Å", 1.39], [-0.1, -3.4, 5.9, "4 Sb at 2.71–2.74 Å", 0.69], [-4.0, -3.4, 4.4, "4 Sb at 2.70–2.73 Å", 0.43], [3.8, -3.4, 3.2, "4 Sb at 2.70–2.73 Å", 0.27], [3.9, -3.6, 3.2, "4 Sb at 2.66–2.76 Å", 0.11], [2.4, 3.9, -5.2, "4 Sb at 2.64–2.69 Å", 0.11], [10.1, -10.6, 0.0, "4 Sb at 2.68–2.69 Å", 0.07, "between the dislocations"]]}, "structures_in_r²SCAN": {"about": "Of the main states. Atoms are given in Å from the guest, with z along the line, and at the core y normal to {111}. The crystal's nearest neighbours are 2.68 Å apart. A Löwdin charge depends on its basis, and suits only a comparison of the two places.", "clean_core": {"period_ang": 8.74, "in_8.74_ang_of_line": {"rings_of_3_4_5_or_7_atoms": {"5": 4, "7": 8}, "atoms_without_their_four_usual_neighbours": {"Al bonded to 1 Al and 3 Sb": 4}}, "shortest_and_longest_bonds_ang": {"Al–Sb": [2.62, 2.8], "Al–Al": [2.6, 2.6]}, "least_and_greatest_bond_angle_deg": [91, 136]}, "at_the_core": {"ang_from_the_core's_middle": 3.1, "side": "level with its middle", "clean_site's_Voronoi_volume_percent_over_the_crystal's": 1.4, "clean_site's_neighbours": {"Al": 1, "Sb": 3}, "electron's_potential_energy_at_the_clean_site_over_the_far_atoms'_eV": 0.83, "nearest_atoms": "1 Al + 3 Sb at 2.51–2.76 Å", "ang_off_its_site": 0.06, "host_atoms_that_moved_over_0.3_bonds": 0, "Lowdin_charge_e": 0.56, "moment_added_to_the_cell_muB": 0.0, "atoms": ["Au 0.00 0.00 0.00", "Al -2.12 0.13 1.34", "Sb 1.27 -1.21 1.99", "Sb 0.37 2.63 -0.34", "Sb 1.23 -1.01 -2.25", "Sb -3.59 -1.00 -0.66", "Al -0.69 3.55 1.88", "Al 0.20 -0.24 4.21", "Al 3.80 -0.24 1.86", "Al 0.88 -3.83 1.90", "Al -0.70 3.46 -2.59", "Sb -3.13 2.57 1.83", "Al 2.93 3.35 -0.31", "Al 0.91 -3.66 -2.43", "Al 3.80 -0.23 -2.46", "Sb -2.29 -1.07 3.77", "Al 0.28 -0.24 -4.59", "Sb 0.48 2.45 4.02"]}, "in_the_perfect_crystal": {"nearest_atoms": "4 Sb at 2.67 Å", "ang_off_its_site": 0.01, "host_atoms_that_moved_over_0.3_bonds": 0, "Lowdin_charge_e": 0.51, "moment_added_to_the_cell_muB": 0.0, "charge_correction_eV": 0.24, "atoms": ["Au 0.00 0.00 0.00", "Sb 1.26 -0.89 2.17", "Sb 0.00 2.67 0.00", "Sb -2.51 -0.89 0.00", "Sb 1.26 -0.89 -2.18", "Al 0.05 -0.03 4.34", "Al 0.05 -0.03 -4.34", "Al -1.23 3.57 2.14", "Al -3.78 -0.03 2.14", "Al -1.23 3.57 -2.14", "Al -3.78 -0.03 -2.14", "Al 2.47 3.57 0.00", "Al -2.54 -3.52 0.00", "Al 3.75 -0.04 2.21", "Al 1.28 -3.52 2.21", "Al 3.75 -0.04 -2.21", "Al 1.28 -3.52 -2.21"]}}, "run_times": ["r²SCAN relaxation of the host alone in the dipole's cell, with a search for lower electronic states, in our DFT code (576 atoms): 659 s on 32 vCPUs (AMD EPYC).", "a search of a defect's sites and shapes, with the learned potential PET-MAD, 2 runs (576 atoms): 183 to 195 s each on 16 vCPUs (AMD EPYC).", "r²SCAN relaxation of the defect in the dipole's cell, with a search for lower electronic states, in our DFT code, 32 runs (576 atoms): 58 to 315 s each on one H100.", "relaxations with a learned potential, and not DFT, 10 runs (576 atoms): 3 to 8 s each on one shared H100.", "r²SCAN relaxation of the host after the guest has left, in the dipole's cell, with a search for lower electronic states, in our DFT code, 2 runs (576 atoms): 53 to 58 s each on one H100.", "HSE06 single point of the defect in the dipole's cell, with a search for lower electronic states, in our DFT code, 4 runs (576 atoms): 71 to 81 s each on one H100.", "HSE06 single point of the host alone in the dipole's cell, with a search for lower electronic states, in our DFT code (576 atoms): 63 s on one H100.", "r²SCAN relaxation of carriers that the clean core traps, in the dipole's cell, with a search for lower electronic states, in our DFT code, 2 runs (576 atoms): 35 to 84 s each on one H100.", "HSE06 single point of carriers that the clean core traps, in the dipole's cell, with a search for lower electronic states, in our DFT code (576 atoms): 69 s on one H100.", "dielectric-dependent r²SCAN hybrid single point of the defect in the dipole's cell, with a search for lower electronic states, in our DFT code (576 atoms): 96 s on one H100.", "dielectric-dependent r²SCAN hybrid single point of the host alone in the dipole's cell, with a search for lower electronic states, in our DFT code (576 atoms): 90 s on one H100.", "r²SCAN relaxation of the host alone in the perfect supercell, with a search for lower electronic states, in our DFT code (576 atoms): 31 s on one H100.", "r²SCAN relaxation of the defect in the perfect supercell, with a search for lower electronic states, in our DFT code, 8 runs (576 atoms): 45 to 266 s each on one H100.", "HSE06 single point of the defect in the perfect supercell, with a search for lower electronic states, in our DFT code, 5 runs (576 atoms): 75 to 481 s each on one H100.", "HSE06 single point of the host alone in the perfect supercell, with a search for lower electronic states, in our DFT code (576 atoms): 67 s on one H100.", "dielectric-dependent r²SCAN hybrid single point of the defect in the perfect supercell, with a search for lower electronic states, in our DFT code (576 atoms): 102 s on one H100.", "dielectric-dependent r²SCAN hybrid single point of the host alone in the perfect supercell, with a search for lower electronic states, in our DFT code (576 atoms): 93 s on one H100."]}